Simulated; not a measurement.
{"formula": "C14H8Br6", "space_group": "P-1", "property": "band gap", "method": {"name": "HSE06, without phonons or spin–orbit coupling, but for the values that name the coupling", "program": "dft", "known_error": ""}, "notes": ["HSE06's band edges were sought on its k-mesh, at points where the ground state's bands lie at or near their edges, and where its own levels pointed to a narrower gap. So a place that symmetry doesn't fix is usually taken from those bands, and is only rough.", "Coordinates of k are in the reciprocal axes of the conventional cell."], "structure": {"cell": {"a": 7.751, "b": 8.323, "c": 13.182, "alpha": 79.35, "beta": 81.62, "gamma": 73.45}, "sites": [["C", "2i", 0.0074, 0.2178, 0.4827], ["C", "2i", 0.0155, 0.8052, 0.4109], ["C", "2i", 0.0804, 0.6084, 0.6858], ["C", "2i", 0.0961, 0.6367, 0.5761], ["C", "2i", 0.1403, 0.6816, 0.3584], ["C", "2i", 0.1819, 0.4546, 0.8565], ["C", "2i", 0.1893, 0.4704, 0.7422], ["C", "2i", 0.2268, 0.5125, 0.5228], ["C", "2i", 0.2433, 0.5388, 0.4133], ["C", "2i", 0.3193, 0.3456, 0.6897], ["C", "2i", 0.3347, 0.3696, 0.5824], ["C", "2i", 0.3628, 0.3722, 0.8983], ["C", "2i", 0.4405, 0.1961, 0.7496], ["C", "2i", 0.4415, 0.201, 0.8646], ["H", "2i", 0.0648, 0.0821, 0.6329], ["H", "2i", 0.1059, 0.1236, 0.4427], ["H", "2i", 0.1198, 0.5748, 0.8842], ["H", "2i", 0.1548, 0.6984, 0.2743], ["H", "2i", 0.3394, 0.4442, 0.3725], ["H", "2i", 0.3525, 0.3628, 0.9824], ["H", "2i", 0.3612, 0.1206, 0.9109], ["H", "2i", 0.4237, 0.8285, 0.2905], ["Br", "2i", 0.0081, 0.3171, 0.9235], ["Br", "2i", 0.0987, 0.2319, 0.2423], ["Br", "2i", 0.3172, 0.9103, 0.0902], ["Br", "2i", 0.3758, 0.9789, 0.7465], ["Br", "2i", 0.4969, 0.7946, 0.4899], ["Br", "2i", 0.4878, 0.4671, 0.1532]], "relaxed_in": "r²SCAN+rVV10", "starting_structure": "a measured one from the Crystallography Open Database"}, "values": {"band_gap_eV": 3.2, "gap_type": "indirect", "valence_top_at": "zone-boundary point k = (0.5, 0, 0)", "conduction_bottom_at": "zone-boundary point k = (0.5, 0.5, 0.5)", "least_direct_gap_eV": 3.26, "least_direct_gap_at": "near k = (0.53, 0.27, 0.33)", "band_gap_with_spin_orbit_eV": 3.2}, "ground_state": {"method": "r²SCAN+rVV10", "program": "dft", "energy_above_hull_meV_per_atom": 163, "band_gap_eV": 2.55, "magnetic_order": "none"}, "notes_on_the_results": {"notes": ["Spin–orbit coupling doesn't change the gap in r²SCAN on this structure, and so is taken not to change HSE06's."]}, "run_times": {"this_property": ["HSE06 single point with band energies (56 atoms, 12 k-points, bands at 7 k-points): 32 s on 32 vCPUs (Intel Xeon).", "r²SCAN single point, 2 runs (56 atoms): 17 s (18 k-points) and 17 s (60 k-points) on 16 vCPUs.", "r²SCAN single point with band energies, 3 runs (56 atoms, 18 k-points): from 34 s (bands at 30 k-points) to 56 s (bands at 44 k-points) on 16 vCPUs (Intel Xeon), summing to 2.2 min.", "r²SCAN+SOC single point with band energies (56 atoms, 18 k-points, with a search for the band edges over many further k-points): 49 s on 16 vCPUs (Intel Xeon).", "Together these used 75 vCPU-minutes.", "Of these, the runs added for a study of the band edges with spin–orbit coupling (methods run: r²SCAN, r²SCAN+SOC) used 58 vCPU-minutes.", "A calculation may also rest on runs that weren't added for it."]}}